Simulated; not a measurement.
{"formula": "Na2BaNpF8", "space_group": "I-4m2", "property": "relaxed structure and formation energy", "method": {"name": "r²SCAN+U (U = 1 eV on Np)", "program": "dft", "known_error": "On 18 oxides and halides of Np and Pu in our tests, each left out of the fit of its elements' energies, it missed measured formation enthalpies by 0.04 eV per atom on average, but, partly against estimated enthalpies, it put some halides 0.05 to 0.27 too low."}, "notes": ["A learned potential took the relaxation's first steps, and DFT finished it. No distortion of lower symmetry was looked for, except any that an order of spins or orbitals brings, so the crystal may be unstable against one.", "The values with spin–orbit coupling rest on a further run, with no atom moved and the spins started along c. All the others leave it out.", "The hull is built from a list of measured and predicted phases of these elements, in the same method. Most of those were relaxed by a learned potential and then loosely by DFT, which in a few left the potential's cell as it was.", "The energies of the metals with a U, and of O₂, F₂ and Cl₂, each have a shift that is fitted to measured formation enthalpies.", "In our tests on halides, partly against estimated enthalpies, the method favoured trivalent Np too much, by up to 0.25 eV per atom, which bears on the energy above the hull.", "A label such as Na1 counts that element's sites, in the structure's order.", "The formation energy is relative to bcc Na, bcc Ba, Np's fitted energy and F₂'s fitted energy.", "Our list of phases has no other structure of this formula, so none was compared.", "The moments on neptunium are the spins alone, without the orbital moment, which opposes the spin and is usually as large or larger. The real moments on neptunium, and their order, may be quite different, or they may vanish.", "Neptunium has no stable isotope, so this crystal is radioactive.", "The formation energy isn't corrected for spin–orbit coupling.", "In our tests on NpO₂ and PuO₂, the gap in r²SCAN+U was 0.9 to 1.4 eV too narrow (against the measured gaps in McCleskey et al., J. Appl. Phys. 113, 013515, 2013).", "With spin–orbit coupling a gap in r²SCAN+U is usually too narrow, so it needn't be nearer the real one than the gap without.", "r²SCAN+U can choose the wrong magnetic order, or give one to a crystal that really has none."], "caution": "Some of these results are doubtful; see the notes after them.", "values": {"formation_energy_eV_per_atom": -3.713, "energy_above_hull_meV_per_atom": 24, "band_gap_eV": 2.62, "gap_is_direct": false, "least_direct_gap_eV": 2.64, "density_g_per_cm3": 5.11, "volume_Å3_per_atom": 15.49, "magnetic_order": "ferromagnetic", "kind_of_order_is_decided_in_this_method": false, "net_moment_μB_per_formula_unit": 3.0, "band_gap_with_spin_orbit_eV": 2.4, "dimensions_of_bonding": 3, "is_polar": false, "nearest_neighbours_Å": {"Np–F": 2.28, "Na–F": 2.5, "Ba–F": 2.6}, "neighbours": {"Na1": "8 F at 2.52 Å [NaF₈ cube]", "Na2": "8 F at 2.50 Å [NaF₈ cube]", "Ba": "8 F at 2.60 Å [BaF₈ cube]", "Np": "8 F at 2.28 Å [NpF₈ cube]", "F": "1 Np at 2.28 Å, 2 Na at 2.50 and 2.52 Å and 1 Ba at 2.60 Å"}, "lowest_mixture_of_other_formulas": [{"formula": "Na2NpF6", "space_group": "Immm", "share_of_atoms": 0.75, "formation_energy_eV_per_atom": -3.584, "structure_is_from": "our own calculations"}, {"formula": "BaF2", "space_group": "Fm-3m", "share_of_atoms": 0.25, "formation_energy_eV_per_atom": -4.197, "structure_is_from": "the Materials Project"}], "energy_above_that_mixture_meV_per_atom": 24}, "structure": {"cell": {"a": 5.659, "c": 11.604}, "sites": [["Na", "2a", 0, 0, 0], ["Na", "2c", 0, 0.5, 0.25], ["Ba", "2b", 0, 0, 0.5], ["Np", "2d", 0, 0.5, 0.75], ["F", "16j", 0.227, 0.2597, 0.863]], "relaxed_in": "r²SCAN+U (U = 1 eV on Np)", "before_relaxation": {"source": "a calculated one from the Alexandria database", "space_group": "I-4m2", "cell": {"a": 5.747, "c": 11.712}, "sites": [["Na", "2a", 0, 0, 0], ["Na", "2c", 0, 0.5, 0.25], ["Ba", "2b", 0, 0, 0.5], ["Np", "2d", 0, 0.5, 0.75], ["F", "16j", 0.2254, 0.2627, 0.8627]]}}, "notes_on_the_results": {"notes": ["Another state ties with parallel spins, which are shown by convention.", "The lowest orders that were compared lie within 1 meV per magnetic atom of each other, so in this method the crystal would order only below about 10 K, if at all, unless other pairs of spins couple more strongly.", "Through its 8 F, each Na shares edges with 4 Na, 4 Ba and 4 Np. Through its 8 F, Ba shares edges with 8 Na and 4 Np. Through its 8 F, Np shares edges with 8 Na and 4 Ba.", "The magnetic order is undecided, since the lowest states are too close to rank with confidence.", "Occupations of the f shells' natural orbitals, out of 1 for each spin, with U = 1 eV on Np: Np, majority 1.00 × 3, 0.11, 0.06 × 3 and minority 0.10, 0.05 × 3, 0.03 × 3. These 5f orbitals are found without spin–orbit coupling, which would mix them, so the real states are combinations of them.", "The electrons with a U may settle in several states, and this is the lowest that a search found in this cell.", "The band gap is indirect, from a point near k = (0.37, 0.37, 1) to the zone-boundary point k = (0.5, 0, 0.5). Both edges of the gap belong to the majority spin. The least direct gap within one spin lies at the zone-boundary point k = (0.5, 0, 0.5). Here k is in the reciprocal axes of the conventional cell."]}, "run_times": {"relaxation_and_ground_state": ["The learned potential PET-OMat, first guess at the structure, which DFT may not use (12 atoms): 9 s on 4 vCPUs (Intel Xeon).", "r²SCAN+U single point, 12 runs: from 17 s (12 atoms, 75 k-points, light settings) to 52 s (24 atoms, 32 k-points, spin-polarised, light settings) on 4 vCPUs (Intel Xeon), summing to 6.7 min.", "r²SCAN+U single point, 2 runs (24 atoms, spin-polarised): 12 s (32 k-points, light settings) and 46 s (128 k-points) on 16 vCPUs (Intel Xeon).", "r²SCAN+U search for the lowest filling of the orbitals, 2 runs (12 atoms, 16 k-points, spin-polarised, light settings): 12 to 16 s each on 4 vCPUs (Intel Xeon).", "r²SCAN+U relaxation (12 atoms, 75 k-points, spin-polarised, 5 steps): 31 s on 16 vCPUs (Intel Xeon).", "r²SCAN+U single point with band energies, 2 runs (12 atoms, 256 k-points, spin-polarised): 11 s (bands at 39 k-points) and 39 s (bands at 31 k-points) on 16 vCPUs.", "r²SCAN+U single point with band energies (12 atoms, 32 k-points, bands at 12 k-points, spin-polarised): 41 s on 4 vCPUs (Intel Xeon).", "r²SCAN+U+SOC single point with band energies, 2 runs (12 atoms, 32 k-points): 46 s (bands at 12 k-points) and 2.2 min (with a search for the band edges over many further k-points) on 16 vCPUs (Intel Xeon).", "Together these used 1.9 vCPU-hours."]}}